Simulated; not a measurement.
{"subject": "Segregation of Mo in place of Al to the Σ5 (310)[001] symmetric tilt boundary of RuAl (CsCl type)", "series": ["Guests in place of Al at the Σ5 (310)[001] symmetric tilt boundary of RuAl (CsCl type), in which the guest changes", "Mo in place of Al at the grain boundaries of RuAl (CsCl type), in which the boundary changes"], "method": "Plane-wave PAW r²SCAN, at a cutoff of 450 eV, with no spin–orbit coupling, zero-point energy or entropy. The periodic cell has 156 sites and one guest for every 0.84 nm² of the boundary, 8.9 Å from its images. Its size is fixed, and its second boundary, whose atoms are held, is 12.5 Å away. The learned potential PET-MAD proposed forms at the boundary from 46 starts. r²SCAN relaxed 6 of those forms, mostly the likeliest to be lowest. The perfect crystal, in a cell of 128 sites, was searched likewise. Throughout, the perfect crystal included, the guest replaces one Al atom. It may prefer another sort of site, which isn't compared here. A guest beside a vacancy wasn't tried, and a large one may lie lower there. Relaxations ran to 0.015 eV/Å, looser than the program's default, on 4 k-points with a Gaussian smearing of 0.25 eV. Each energy is a single point on 26 k-points, at a smearing of 0.15 eV, with a search for lower electronic states, extrapolated to no smearing. In those the program solves a few k-points and interpolates to the rest, which isn't its default, and the search's trials take a coarser mesh. The other cells' meshes are about as dense. The other methods are such single points on r²SCAN's lowest structures, scaled to their own volume of RuAl: PBEsol (360 eV, lengths × 0.9975) and RPBE (360 eV, lengths × 1.0131). Neighbours are an element's atoms up to 1.25 times as far as its nearest. A Bader charge is left out where the program warned that the basins are ill-defined. A segregation energy is a form's energy less that of the guest's lowest form in the perfect crystal, so a negative one means that the boundary binds it. Whether the guest would dissolve or precipitate isn't tested.", "known_errors": "In our tests on 6 cases in conducting compounds, twice the area moved the lowest segregation energy by 0.03 eV on average (3% of the mean size, and at most 0.05 eV), and the change in the work of separation by 0.02 eV on average (2% of the mean size, and at most 0.03 eV). Harder searches on other potentials found a form over 0.05 eV lower, in the bulk or at the boundary, in 1 of 20 random cases, and on the faces in 1 of 20. The wider cells were of NiAl, RuAl and TiN, the searches were in those, ZrN and TaN, and neither had a silicide or an antisite.", "lab_check": "Too few measurements could be compared to pass or fail our segregation energies in conducting compounds. Against the only one, a loosely measured free energy in NiAl, r²SCAN bound the guest too strongly, by 438% of the measured size.", "clean_boundary": {"method": "r²SCAN", "crystal": "CsCl type", "sigma": 5, "disorientation_deg": 36.87, "energy_J_m2": 1.424, "excess_volume_A": 0.25, "work_of_separation_J_m2": 3.66, "roomiest_hole_radius_A": 2.05, "roomiest_hole_radius_in_the_bulk_A": 1.67, "repeat_in_coincidence_cells": 1, "found_by": "A search of 759 trials on interatomic potentials, ranked by the learned PET-MAD, varied the grains' slide, the boundary's number of atoms and its repeat, at the crystal's composition. r²SCAN relaxed the lowest candidates, and this is the lowest of those that ended soundly, or the simplest that ties with it."}, "in_the_perfect_crystal": [{"form": "in place of Al", "r²SCAN": {"site_without_the_guest": {"neighbours": "8 Ru at a mean 2.58 Å and 6 Al at a mean 2.98 Å", "Voronoi_volume_A3": 13.3}, "guest_to_neighbours_A": {"Ru": [2.59, 2.59, 2.59, 2.59, 2.59, 2.59, 2.59, 2.59], "Al": [3.0, 3.0, 3.0, 3.0, 3.0, 3.01]}, "guest_Voronoi_volume_A3": 13.4, "largest_move_of_the_host_A": 0.03, "guest_Bader_charge_e": 0.9}}], "at_the_boundary": [{"form": "in place of Al, 3.2 Å from the plane", "such_places_per_nm2": 3.55, "r²SCAN": {"site_without_the_guest": {"neighbours": "8 Ru at a mean 2.61 Å and 6 Al at a mean 2.95 Å", "Voronoi_volume_A3": 13.4}, "guest_to_neighbours_A": {"Ru": [2.54, 2.54, 2.54, 2.54, 2.6, 2.6, 2.79, 2.79], "Al": [2.84, 2.96, 2.99, 3.0, 3.0, 3.06]}, "guest_Voronoi_volume_A3": 13.6, "largest_move_of_the_host_A": 0.05, "guest_Bader_charge_e": 0.88, "segregation_energy_eV": 0.42}}, {"form": "in place of Al, 2.6 Å from the plane", "such_places_per_nm2": 3.55, "r²SCAN": {"site_without_the_guest": {"neighbours": "8 Ru at a mean 2.59 Å and 5 Al at a mean 2.97 Å", "Voronoi_volume_A3": 13.4}, "guest_to_neighbours_A": {"Ru": [2.53, 2.53, 2.54, 2.54, 2.58, 2.58, 2.74, 2.74], "Al": [2.85, 2.97, 3.01, 3.01, 3.05]}, "guest_Voronoi_volume_A3": 13.5, "largest_move_of_the_host_A": 0.06, "guest_Bader_charge_e": 0.89, "segregation_energy_eV": 0.59}}, {"form": "in place of Al, 0.6 Å from the plane (the roomiest site)", "such_places_per_nm2": 3.55, "r²SCAN": {"site_without_the_guest": {"neighbours": "4 Ru at a mean 2.52 Å and 6 Al at a mean 2.82 Å", "Voronoi_volume_A3": 15.2}, "guest_to_neighbours_A": {"Ru": [2.48, 2.48, 2.56, 2.56], "Al": [2.6, 2.72, 2.82, 2.95, 3.02, 3.03]}, "guest_Voronoi_volume_A3": 15.4, "largest_move_of_the_host_A": 0.06, "guest_Bader_charge_e": 0.34, "segregation_energy_eV": 0.65}}, {"form": "in place of Al, 2.5 Å from the plane", "such_places_per_nm2": 3.55, "r²SCAN": {"site_without_the_guest": {"neighbours": "7 Ru at a mean 2.53 Å and 5 Al at a mean 2.97 Å", "Voronoi_volume_A3": 13.3}, "guest_to_neighbours_A": {"Ru": [2.42, 2.5, 2.5, 2.54, 2.54, 2.65, 2.65], "Al": [2.89, 2.89, 3.01, 3.01, 3.17]}, "guest_Voronoi_volume_A3": 13.7, "largest_move_of_the_host_A": 0.07, "guest_Bader_charge_e": 0.77, "segregation_energy_eV": 0.78}}, {"form": "in place of Al, 0.9 Å from the plane", "such_places_per_nm2": 3.55, "r²SCAN": {"site_without_the_guest": {"neighbours": "7 Ru at a mean 2.54 Å and 5 Al at a mean 2.97 Å", "Voronoi_volume_A3": 13.5}, "guest_to_neighbours_A": {"Ru": [2.55, 2.55, 2.56, 2.57, 2.58, 2.58, 2.68], "Al": [2.77, 2.93, 2.94, 2.95, 3.21]}, "guest_Voronoi_volume_A3": 14.2, "largest_move_of_the_host_A": 0.13, "segregation_energy_eV": 0.81}}, {"form": "in place of Al, 1.5 Å from the plane (the tightest site)", "such_places_per_nm2": 3.55, "r²SCAN": {"site_without_the_guest": {"neighbours": "7 Ru at a mean 2.50 Å and 5 Al at a mean 2.96 Å", "Voronoi_volume_A3": 13.0}, "guest_to_neighbours_A": {"Ru": [2.4, 2.48, 2.48, 2.51, 2.52, 2.66, 2.66], "Al": [2.86, 2.92, 2.99, 2.99, 3.1]}, "guest_Voronoi_volume_A3": 13.5, "largest_move_of_the_host_A": 0.11, "guest_Bader_charge_e": 0.77, "segregation_energy_eV": 1.02}}], "lowest_form": {"segregation_energy_eV": {"r²SCAN": 0.42, "PBEsol": 0.36, "RPBE": 0.35}, "agreement": "The methods agree on the sign. In r²SCAN, PBEsol and RPBE the guest prefers the bulk. They span 0.07 eV, or 17% of the largest."}, "cohesion": {"method": "The cell is parted at the weakest cut that was found for the clean boundary (others may be as weak) by 13 Å of vacuum, with a dipole correction, and relaxed. The change in the work of separation is the guest's energy on the faces less that in its lowest form at the boundary (Rice and Wang's measure), so a positive one strengthens it and a negative one embrittles it. This is ideal brittle parting, with no plasticity, and it matters only as far as the guest gathers there. r²SCAN relaxed 3 of the potential's forms on the faces.", "lab_check": "Too few measurements could be compared to pass or fail our changes to cohesion in conducting compounds. r²SCAN had the right sign for 0 of 2 guests that mechanical tests find to strengthen NiAl's boundaries, or for 2 of 2 with the guest left where the cut finds it. No other compound was checked.", "doubts": ["Some of these results are doubtful; see the notes after them."], "with_the_guest_in_its_lowest_form_on_or_just_under_either_face": {"form": "in place of Al, 2.7 Å beneath the outermost plane of a face that ends in Al", "r²SCAN": {"site_without_the_guest": {"neighbours": "8 Ru at a mean 2.59 Å and 6 Al at a mean 2.94 Å", "Voronoi_volume_A3": 13.2}, "guest_to_neighbours_A": {"Ru": [2.53, 2.54, 2.58, 2.59, 2.59, 2.59, 2.69, 2.69], "Al": [2.88, 2.9, 2.96, 3.01, 3.01, 3.08]}, "guest_Voronoi_volume_A3": 13.4, "largest_move_of_the_host_A": 0.09, "guest_Bader_charge_e": 0.92, "change_in_work_function_eV": 0.01, "segregation_energy_eV": 0.23}, "change_in_work_of_separation_eV_per_guest": {"r²SCAN": -0.19, "PBEsol": -0.18, "RPBE": -0.16}, "at_this_coverage": {"r²SCAN": {"J_m2": -0.04, "percent_of_the_clean_work": -1.0}}, "agreement": "The methods agree on the sign. In r²SCAN, PBEsol and RPBE it lowers the work of separation of the boundary. They span 0.03 eV, or 16% of the largest."}, "with_the_guest_left_where_that_cut_finds_it": "the same form", "notes_on_the_results": {"doubts": ["In r²SCAN, PBEsol and RPBE, on the faces, the cell without the guest is magnetic, and the guest can change its moments."]}}, "structure": {"about": "The lowest form at the boundary, relaxed in r²SCAN, in Å, from the guest outwards. The boundary is normal to z.", "cell": [[8.949, 0.0, 0.0], [0.0, 9.433, 0.0], [0.0, 0.0, 25.033]], "atoms": "Mo 0.00 0.00 0.00; Ru 1.50 -1.82 -0.93; Ru -1.50 -1.82 -0.93; Ru -1.50 1.00 -1.79; Ru 1.50 1.01 -1.79; Ru 1.49 1.87 1.02; Ru -1.49 1.87 1.02; Ru -1.48 -1.00 2.14; Ru 1.49 -1.00 2.14; Al 0.00 -2.71 0.85; Al 0.00 -0.84 -2.84; Al 0.00 1.04 2.80; Al 3.00 -0.01 0.12; Al -3.00 -0.01 0.12; Al 0.00 2.93 -0.88; Al 0.00 3.63 1.84; Al -3.00 -2.69 0.84; Al 3.00 -2.69 0.84; Al 0.00 1.94 -3.66; Al 0.00 -3.76 -1.80; Al 3.00 -0.84 -2.82; Al -3.00 -0.84 -2.82; Al -2.99 1.03 2.79; Al 2.99 1.03 2.79; Al 2.99 2.92 -0.88; Al -2.99 2.92 -0.88; Al 0.00 -1.28 4.20; Ru 0.00 -3.72 3.05; Ru 1.49 -2.75 -3.68; Ru -1.49 -2.75 -3.68; Ru 1.50 -4.64 0.17; Ru -1.50 -4.64 0.17; Ru 4.47 -1.81 -0.94; Ru 4.47 1.00 -1.78; Ru 1.49 0.10 -4.69; Ru -1.49 0.10 -4.69; Ru -1.50 3.83 -2.75; Ru 1.50 3.83 -2.75; Ru -4.47 1.86 1.02; Al -3.00 3.63 1.84; Al 3.00 3.63 1.84; Ru -4.47 -1.01 2.18; Al 3.01 1.94 -3.67; Al -3.01 1.94 -3.67; Al 3.00 -3.76 -1.81; Al -3.00 -3.76 -1.81; Al -2.97 -1.28 4.21; Al 2.97 -1.28 4.21; Ru -1.49 3.56 3.96; Ru 1.49 3.56 3.96; Al 0.00 1.83 5.31; Ru 2.98 -3.71 3.05; Ru -2.98 -3.71 3.05; Al 0.00 -1.81 -5.56; Ru 1.49 -0.14 5.89; Ru -1.49 -0.14 5.89; Ru 1.49 -3.11 5.05; Ru -1.49 -3.11 5.05; Al -2.98 1.83 5.31; Al 2.98 1.83 5.31; Ru 1.49 2.91 -5.50; Ru -1.49 2.92 -5.50; Ru 4.47 -2.75 -3.70; Ru -4.47 -4.65 0.16; Ru 4.47 0.09 -4.71; Ru 4.47 3.84 -2.76; Al 0.00 -4.60 -4.64; Al 2.98 -1.82 -5.56; Al -2.98 -1.82 -5.56; Al 0.00 1.13 -6.55; Ru -4.47 3.57 3.97; Al 2.98 -4.60 -4.64; Al -2.98 -4.60 -4.64; Al 0.00 -1.99 6.97; Al 2.98 1.13 -6.55; Al -2.98 1.13 -6.55; Ru -4.47 -0.14 5.89; Ru 4.47 -3.10 5.05; Al 0.00 4.49 5.98; Ru 1.49 -0.70 -7.49; Ru -1.49 -0.70 -7.49; Ru 4.47 2.92 -5.51; Ru -1.49 2.71 7.03; Ru 1.49 2.71 7.03; Ru 1.49 -3.66 -6.64; Ru -1.49 -3.66 -6.64; Al -2.98 -1.99 6.97; Al 2.98 -1.99 6.97; Al 0.00 0.78 7.88; Al -2.98 4.50 5.98; Al 2.99 4.50 5.98; Al 0.00 3.79 -7.22; Al -2.98 0.78 7.88; Al 2.98 0.78 7.88; Al 2.98 3.79 -7.22; Al -2.98 3.79 -7.22; Al 0.00 -2.52 -8.32; Ru 4.47 -0.70 -7.49; Ru -4.47 2.71 7.03; Ru 4.47 -3.66 -6.64; Ru -1.49 -3.90 7.83; Ru 1.49 -3.90 7.83; Ru 1.49 2.06 -8.57; Ru -1.49 2.06 -8.57; Ru -1.49 -1.06 8.83; Ru 1.49 -1.06 8.83; Al 2.98 -2.52 -8.32; Al -2.98 -2.52 -8.32; Ru 0.00 -0.08 -9.49; Al 0.00 3.70 8.89; Ru -4.47 -3.90 7.83; Ru 4.47 2.06 -8.57; Ru 2.98 -0.08 -9.49; Ru -2.98 -0.08 -9.49; Ru -4.47 -1.06 8.83; Ru 1.49 1.77 9.77; Ru -1.49 1.77 9.77; Al -2.98 3.70 8.89; Al 2.98 3.70 8.89; Al 0.00 -2.98 9.71; Al 2.98 -2.98 9.71; Al -2.98 -2.98 9.71; Al 0.00 -0.08 10.73; Al 0.00 4.60 -9.74; Ru 1.49 -2.80 -10.35; Ru -1.49 -2.80 -10.35; Al 0.00 2.01 -10.69; Ru 4.47 1.77 9.77; Al 2.98 -0.08 10.73; Al -2.98 -0.08 10.73; Al 2.98 4.60 -9.74; Al -2.98 4.60 -9.74; Al 2.98 2.01 -10.69; Al -2.98 2.01 -10.69; Ru 4.47 -2.80 -10.35; Al 0.00 -1.13 -11.68; Ru 1.49 4.62 10.75; Ru -1.49 4.62 10.75; Ru 1.49 -2.01 11.58; Ru -1.49 -2.01 11.58; Al 0.00 2.70 11.64; Al 2.98 -1.13 -11.68; Al -2.98 -1.13 -11.68; Ru 1.49 3.77 -11.51; Ru -1.49 3.77 -11.52; Al 2.98 2.70 11.64; Al -2.98 2.70 11.64; Ru 1.49 0.83 -12.34; Ru -1.49 0.83 -12.34; Ru 4.47 4.62 10.75; Ru 4.47 -2.01 11.58; Ru 4.47 3.77 -11.52; Al 0.00 -3.79 -12.40; Ru 4.47 0.83 -12.34; Al 2.98 -3.79 -12.40; Al -2.98 -3.79 -12.40"}, "run_times": ["relaxations with the learned potential PET-MAD, which propose the guest's sites, 3 runs (128 to 156 atoms): 43 to 298 s each on 16 vCPUs (AMD EPYC).", "r²SCAN relaxation, 10 runs (128 to 156 atoms): 93 to 349 s each on 8 vCPUs (AMD EPYC, Intel Xeon).", "r²SCAN single point, with a search for lower electronic states, in the DFT code (128 atoms): 162 s on 16 vCPUs (AMD EPYC).", "r²SCAN single point, with a search for lower electronic states, in the DFT code, 11 runs (128 to 156 atoms): 30 to 248 s each on one H200.", "PBEsol stresses of the perfect crystal, for its lattice, in the DFT code (2 atoms): 5 s on 16 vCPUs (AMD EPYC).", "PBEsol single point, with a search for lower electronic states, in the DFT code, 6 runs (128 to 156 atoms): 17 to 108 s each on one H200.", "RPBE stresses of the perfect crystal, for its lattice, in the DFT code (2 atoms): 5 s on 16 vCPUs (AMD EPYC).", "RPBE single point, with a search for lower electronic states, in the DFT code, 4 runs (128 to 156 atoms): 17 to 81 s each on one H200.", "RPBE single point, with a search for lower electronic states, in the DFT code, 2 runs (128 to 156 atoms): 20 to 21 s each on one H100.", "r²SCAN relaxation, in which at least one calculation stopped for want of memory: 240 s on 8 vCPUs (AMD EPYC).", "r²SCAN relaxation (156 atoms): 448 s on 16 vCPUs (AMD EPYC).", "r²SCAN relaxation, 6 runs (156 atoms): 22 to 47 s each on one H200.", "r²SCAN single point, with a search for lower electronic states, in the DFT code (156 atoms): 3,758 s on 32 vCPUs (AMD EPYC).", "r²SCAN single point, with a search for lower electronic states, in the DFT code (156 atoms): 175 s on one H100."]}